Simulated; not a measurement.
{"formula": "PrRu4P12", "space_group": "Im-3", "property": "formation and cohesive energy", "units": {"formation energy": "eV per atom"}, "notes": ["These energies are for 0 K, without zero-point motion, and without spin–orbit coupling unless their method names it.", "The starting structure is a calculated one from the Materials Project, with 17 atoms in the primitive cell.", "Our PAW files hold the 4f electrons of Pr in the core, as those of a trivalent ion, so its 4f moments and levels are left out unless a method treats that shell by name.", "Each ground state has the lowest of a few collinear magnetic orders, which needn't be the real crystal's.", "A method without structure_from relaxed the crystal itself. Its time sums all of its runs on this crystal, with any search of magnetic orders. A method with structure_from starts from that ground state, whose runs its time leaves out, and so does one with relaxed_again_from, which then relaxes the crystal by its own method. Runs on elements and free atoms, which many crystals share, are mostly left out too. Machines differ, so like runs' times can differ severalfold. K-points are counted before symmetry."], "calculated": {"the local density approximation": [{"method": "LDA", "program": "our DFT code", "notes": ["Its PAW files were made for PBE, and in tests two programs' LDA formation energies typically differed by 0.01 eV per atom, and by 0.02 in oxides."], "values": {"formation energy": -0.771}, "magnetic_order": "none", "vCPU_hours": 0.098, "longest_run": "Our DFT code, LDA single point (17 atoms, 32 k-points, spin-polarised): 14 s on 4 vCPUs (Intel Xeon)"}], "GGAs": [{"method": "AM05", "program": "VASP 6.6.1", "values": {"formation energy": -0.75}, "magnetic_order": "none"}, {"method": "BLYP", "program": "our DFT code", "values": {"formation energy": -0.533}, "magnetic_order": "none", "vCPU_hours": 0.13, "longest_run": "Our DFT code, BLYP single point with band energies (17 atoms, 6×6×6 k-mesh, bands at 59 k-points): 30 s on 4 vCPUs (Intel Xeon)"}, {"method": "PBE", "program": "our DFT code", "values": {"formation energy": -0.683}, "magnetic_order": "none", "vCPU_hours": 0.16, "longest_run": "Our DFT code, PBE relaxation (17 atoms, 6×6×6 k-mesh, 5 steps): 20 s on 16 vCPUs (Intel Xeon)"}, {"method": "PBEsol", "program": "our DFT code", "values": {"formation energy": -0.754}, "magnetic_order": "none", "vCPU_hours": 0.12, "longest_run": "Our DFT code, PBEsol single point with band energies (17 atoms, 6×6×6 k-mesh, bands at 57 k-points): 25 s on 4 vCPUs (Intel Xeon)"}, {"method": "revPBE", "program": "our DFT code", "values": {"formation energy": -0.635}, "magnetic_order": "none", "vCPU_hours": 0.17, "longest_run": "Our DFT code, revPBE relaxation (17 atoms, 6×6×6 k-mesh, 5 steps): 23 s on 16 vCPUs (Intel Xeon)"}, {"method": "RPBE", "program": "our DFT code", "values": {"formation energy": -0.618}, "magnetic_order": "none", "vCPU_hours": 0.11, "longest_run": "Our DFT code, RPBE single point with band energies (17 atoms, 6×6×6 k-mesh, bands at 57 k-points): 14 s on 4 vCPUs (AMD EPYC)"}], "GGAs with dispersion forces": [{"method": "BEEF-vdW", "program": "VASP 6.6.1", "values": {"formation energy": -0.625}, "magnetic_order": "none"}, {"method": "optB86b-vdW", "program": "VASP 6.6.1", "values": {"formation energy": -0.696}, "magnetic_order": "none"}, {"method": "optB88-vdW", "program": "VASP 6.6.1", "values": {"formation energy": -0.658}, "magnetic_order": "none"}, {"method": "PBE+D3", "program": "our DFT code", "values": {"formation energy": -0.76}, "magnetic_order": "none", "vCPU_hours": 0.096, "longest_run": "Our DFT code, PBE+D3 single point (17 atoms, 32 k-points, spin-polarised): 20 s on 4 vCPUs (Intel Xeon)"}, {"method": "rev-vdW-DF2", "program": "VASP 6.6.1", "values": {"formation energy": -0.695}, "magnetic_order": "none"}, {"method": "revPBE+D3", "program": "our DFT code", "values": {"formation energy": -0.798}, "magnetic_order": "none", "vCPU_hours": 0.11, "longest_run": "Our DFT code, revPBE+D3 single point (17 atoms, 7×7×7 k-mesh): 14 s on 4 vCPUs (Intel Xeon)"}, {"method": "rVV10", "program": "VASP 6.6.1", "values": {"formation energy": -0.6}, "magnetic_order": "none"}, {"method": "vdW-DF-cx", "program": "VASP 6.6.1", "values": {"formation energy": -0.72}, "magnetic_order": "none"}, {"method": "vdW-DF2", "program": "VASP 6.6.1", "values": {"formation energy": -0.49}, "magnetic_order": "none"}, {"method": "vdW-DF3-opt2", "program": "VASP 6.6.1", "values": {"formation energy": -0.702}, "magnetic_order": "none"}], "meta-GGAs": [{"method": "LAK", "program": "VASP 6.6.1", "values": {"formation energy": -0.647}, "magnetic_order": "none", "notes_on_the_results": {"notes": ["Its formation energy is from double hcp Pr (space group P6_3/mmc, with weak antiferromagnetic 5d moments in LAK), hcp Ru (space group P6_3/mmc) and black P (space group Cmce; measured enthalpies usually start from red P or else from white P, which lies higher)."]}}, {"method": "MS2", "program": "VASP 6.6.1", "values": {"formation energy": -0.655}, "magnetic_order": "none"}, {"method": "OFR2", "program": "VASP 6.6.1", "notes": ["In our tests this functional took one or more elements, which it isn't run on, to energies that seem too low by over 0.1 eV per atom. A compound could do the same."], "values": {"formation energy": -0.71}, "magnetic_order": "none"}, {"method": "revTPSS", "program": "VASP 6.6.1", "notes": ["In our tests this functional took one or more elements, which it isn't run on, to energies that seem too low by over 0.1 eV per atom. A compound could do the same."], "values": {"formation energy": -0.662}, "magnetic_order": "none"}, {"method": "r²SCAN", "program": "our DFT code", "values": {"formation energy": -0.745}, "magnetic_order": "none", "vCPU_hours": 0.16, "longest_run": "Our DFT code, r²SCAN single point (17 atoms, 32 k-points, spin-polarised): 15 s on 4 vCPUs (AMD EPYC)"}, {"method": "r²SCAN", "program": "VASP 6.6.1", "values": {"formation energy": -0.742}, "magnetic_order": "none"}, {"method": "r²SCAN+D3", "program": "our DFT code", "values": {"formation energy": -0.785}, "magnetic_order": "none", "vCPU_hours": 0.12, "longest_run": "Our DFT code, r²SCAN+D3 single point (17 atoms, 7×7×7 k-mesh): 16 s on 4 vCPUs (Intel Xeon)"}, {"method": "r²SCAN+D4", "program": "our DFT code", "values": {"formation energy": -0.776}, "magnetic_order": "none", "vCPU_hours": 0.17, "longest_run": "Our DFT code, r²SCAN+D4 single point (17 atoms, 32 k-points, spin-polarised): 22 s on 4 vCPUs (Intel Xeon)"}, {"method": "r²SCAN+rVV10", "program": "our DFT code", "values": {"formation energy": -0.761}, "magnetic_order": "none", "vCPU_hours": 0.13, "longest_run": "Our DFT code, r²SCAN+rVV10 single point (17 atoms, 5×5×5 k-mesh, spin-polarised, light settings): 15 s on 4 vCPUs (Intel Xeon)"}, {"method": "SCAN", "program": "VASP 6.6.1", "values": {"formation energy": -0.738}, "magnetic_order": "none"}], "hybrid functionals": [{"method": "B3LYP", "program": "our DFT code", "values": {"formation energy": -0.684}, "magnetic_order": "ferromagnetic, too faint to trust", "vCPU_hours": 6.3, "longest_run": "Our DFT code, B3LYP relaxation (17 atoms, 4×4×4 k-mesh, spin-polarised, 5 steps): 11 min on 16 vCPUs (AMD EPYC)"}, {"method": "HSE06", "program": "our DFT code", "values": {"formation energy": -0.834}, "magnetic_order": "none", "vCPU_hours": 2.8, "longest_run": "Our DFT code, HSE06 single point (17 atoms, 4×4×4 k-mesh, spin-polarised): 5.2 min on 16 vCPUs (AMD EPYC)"}, {"method": "HSE06+D3", "program": "our DFT code", "values": {"formation energy": -0.926}, "magnetic_order": "none", "vCPU_hours": 4.1, "longest_run": "Our DFT code, HSE06+D3 relaxation (17 atoms, 4×4×4 k-mesh, 5 steps): 5.5 min on 16 vCPUs (Intel Xeon)"}, {"method": "HSEsol", "program": "our DFT code", "values": {"formation energy": -0.879}, "magnetic_order": "none", "vCPU_hours": 2.2, "longest_run": "Our DFT code, HSEsol relaxation (17 atoms, 4×4×4 k-mesh, 5 steps): 4.5 min on 16 vCPUs (Intel Xeon)"}, {"method": "PBE0", "program": "our DFT code", "values": {"formation energy": -0.848}, "magnetic_order": "ferromagnetic, too faint to trust", "vCPU_hours": 4.0, "longest_run": "Our DFT code, PBE0 relaxation (17 atoms, 4×4×4 k-mesh, spin-polarised, 5 steps): 4.8 min on 16 vCPUs (AMD EPYC)"}, {"method": "r²SCAN0", "program": "our DFT code", "values": {"formation energy": -0.891}, "magnetic_order": "ferromagnetic, too faint to trust", "vCPU_hours": 5.2, "longest_run": "Our DFT code, r²SCAN0 relaxation (17 atoms, 4×4×4 k-mesh, spin-polarised, 5 steps): 5.6 min on 16 vCPUs (AMD EPYC)"}, {"method": "r²SCANh", "program": "our DFT code", "values": {"formation energy": -0.801}, "magnetic_order": "ferromagnetic, too faint to trust", "vCPU_hours": 3.2, "longest_run": "Our DFT code, r²SCANh relaxation (17 atoms, 4×4×4 k-mesh, spin-polarised, 4 steps): 5.4 min on 16 vCPUs (Intel Xeon)"}]}, "notes_on_the_results": {"notes_on_several_methods": [{"methods": ["LDA", "AM05", "BLYP", "PBE", "PBEsol", "revPBE", "RPBE", "BEEF-vdW", "optB86b-vdW", "optB88-vdW", "PBE+D3", "rev-vdW-DF2", "revPBE+D3", "rVV10", "vdW-DF-cx", "vdW-DF2", "vdW-DF3-opt2", "MS2", "OFR2", "revTPSS", "r²SCAN", "r²SCAN+D3", "r²SCAN+D4", "r²SCAN+rVV10", "SCAN", "B3LYP", "HSE06", "HSE06+D3", "HSEsol", "PBE0", "r²SCAN0", "r²SCANh"], "note": "Its formation energy is from double hcp Pr (space group P6_3/mmc), hcp Ru (space group P6_3/mmc) and black P (space group Cmce; measured enthalpies usually start from red P or else from white P, which lies higher)."}]}}